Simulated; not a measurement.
{"formula": "AgPdBr4", "space_group": "C2/c", "property": "one free layer's structure and bands, and the energy to peel it off the crystal", "method": {"name": "r²SCAN+rVV10", "program": "dft", "known_error": "Layers with moments or a Hubbard U are all but untested against measurement, and in our tests of r²SCAN+rVV10 on others its exfoliation energies lay within the wide scatter of measurements for three crystals and 35% under the one measurement for a fourth, and of gapless layers only graphene has been compared, whose work function it put 0.3 eV too low."}, "notes": ["The layer's values leave out spin–orbit coupling.", "The free layer keeps the order of spins that it has within the crystal, though the crystal as a whole is antiferromagnetic, and no other was tried.", "Without a Hubbard U, r²SCAN can turn an insulating oxide or halide with moments into a metal, so the real layer may have a gap.", "The shortest contact between the crystal's layers is Br–Br.", "The layer was relaxed with about 14 Å of vacuum between its images, keeping its symmetry, and wasn't tested for distortions or unstable vibrations. Its cell is converged to about 0.3% by its stress, with any steps made between relaxations in fixed cells.", "The space group and the ground state are the bulk crystal's, as are the sizes of the errors in the later notes, though their warnings about the method hold for the layer too.", "The remaining notes are on the crystal's structure and ground state.", "Without a U, the gap in r²SCAN+rVV10 of a compound with moments on an open d shell can be several times too narrow.", "r²SCAN+rVV10 can choose the wrong magnetic order, or give one to a crystal that really has none."], "structure": {"free_layer": {"layer_group_in_its_standard_setting": "p-1", "cell": {"a": 3.858, "b": 13.869, "gamma": 89.63}, "columns": ["element", "x", "y", "height_Å", "moment_within_its_sphere_μB"], "atoms": [["Ag", 0.4739, 0.7526, -0.269, 0.01], ["Ag", 0.5261, 0.2474, 0.269, 0.01], ["Pd", 0.0, 0.0, 0.0, 0.5], ["Pd", 0.0, 0.5, 0.0, -0.53], ["Br", 0.9882, 0.64, -1.551, -0.01], ["Br", 0.5539, 0.9337, -1.549, 0.15], ["Br", 0.4567, 0.4227, -1.424, -0.16], ["Br", 0.0052, 0.1509, -1.328, 0.01], ["Br", 0.9948, 0.8491, 1.328, 0.01], ["Br", 0.5433, 0.5773, 1.424, -0.16], ["Br", 0.4461, 0.0663, 1.549, 0.15], ["Br", 0.0118, 0.36, 1.551, -0.01]], "relaxed_in": "r²SCAN+rVV10"}, "bulk_crystal": {"cell": {"a": 15.851, "b": 3.878, "c": 11.953, "beta": 122.6}, "sites": [["Ag", "4e", 0, 0.2188, 0.25], ["Pd", "4c", 0.25, 0.25, 0], ["Br", "8f", 0.0779, 0.2562, 0.9576], ["Br", "8f", 0.2012, 0.2965, 0.3269]], "relaxed_in": "r²SCAN+rVV10", "starting_structure": "a calculated one from the Alexandria database"}}, "values": {"exfoliation_energy_meV_per_Å2": 18.3, "exfoliation_energy_meV_per_atom": 82, "layer_band_gap_eV": 0.0, "layer_work_function_eV": 6.13, "layer_magnetic_order": "ferrimagnetic", "layer_net_moment_μB_per_formula_unit": 0.03, "layer_thickness_between_outermost_nuclei_Å": 3.1, "layer_strain_when_freed_percent": {"least": -0.6, "greatest": 0.7}, "layer_spacing_in_the_crystal_Å": 5.79, "shortest_contact_between_layers_Å": 3.55}, "ground_state": {"method": "r²SCAN+rVV10", "program": "dft", "energy_above_hull_meV_per_atom": 28, "magnetic_order": "antiferromagnetic"}, "notes_on_the_results": {"notes": ["The layer's bands touch or nearly do, so in this method any gap is under 0.05 eV.", "The remaining notes are on the crystal's structure and ground state.", "The crystal's relaxation began in space group P-1 with 12 atoms in the primitive cell, and ended within 0.03 Å of the higher symmetry of space group C2/c."]}, "run_times": {"this_property": ["r²SCAN+rVV10 single point, 12 runs (12 atoms, spin-polarised): from 15 s (24 k-points, cell with vacuum) to 51 s (168 k-points) on 16 vCPUs, summing to 6.5 min.", "r²SCAN+rVV10 relaxation in a fixed cell, 7 runs (12 atoms, 24 k-points, spin-polarised, cell with vacuum): from 27 s (4 steps) to 64 s (7 steps) on 16 vCPUs (Intel Xeon), summing to 4.9 min.", "r²SCAN+rVV10 single point with band energies, 3 runs (12 atoms, 56 k-points, spin-polarised, cell with vacuum): from 56 s (bands at 45 k-points) to 2.5 min (bands at 76 k-points) on 16 vCPUs (Intel Xeon), summing to 4.7 min.", "Together these used 4.3 vCPU-hours."]}}